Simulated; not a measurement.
{"formula": "GdAuAs2", "space_group": "Pnma", "property": "Mössbauer parameters", "of": {"nucleus": "155Gd"}, "method": {"name": "r²SCAN", "program": "dft", "known_error": "In our tests its isomer shifts missed 17 measured ones by 0.02 mm/s on average, of a range of 0.7."}, "notes": ["The parameters are for atoms at rest. Velocities are for the γ ray of 86.5 keV. The coupling is eQVzz, for the ground level's tabulated quadrupole moment Q of +1270 mb (Stone, IAEA, INDC(NDS)-0833, 2021).", "The isomer shift is against a source in SmPd₃, from the density at the nucleus by a straight line that is fitted to the measured shifts of 17 sites. Thirteen of those sites are in closely related silicides, and none is in an oxide. In our tests on three metals, Vzz was 0.4 to 1.6 times the measured one.", "Spin–orbit coupling is left out, which can move the gradients at and beside Gd and Au. In our tests it moved some heavy elements' by next to nothing, and Bi's in Bi₂Se₃ by over half.", "The gradients are those of the magnetic state, whose order, uneven filling of the orbitals or slight distortion can give a site a gradient or an asymmetry that the structure's symmetry forbids.", "The remaining notes are on the crystal's structure and ground state.", "r²SCAN can choose the wrong magnetic order in a metal."], "structure": {"cell": {"a": 20.708, "b": 3.992, "c": 4.069}, "sites": [["Gd", "4c", 0.116, 0.25, 0.2266], ["Au", "4c", 0.2435, 0.25, 0.6637], ["As", "4c", 0.0023, 0.25, 0.6995], ["As", "4c", 0.3443, 0.25, 0.2348]], "relaxed_in": "r²SCAN", "starting_structure": "a calculated one from the Materials Project"}, "values": {"sites": {"Gd": {"isomer_shift_mm_per_s": 0.63, "quadrupole_coupling_mm_per_s": 2.77, "Vzz_1e21_V_per_m2": 6.29, "asymmetry": 0.13, "Vzz_axis": "along a"}}}, "ground_state": {"method": "r²SCAN", "program": "dft", "energy_above_hull_meV_per_atom": 68, "magnetic_order": "antiferromagnetic"}, "notes_on_the_results": {"notes": ["No hyperfine field is given, since in our tests at Eu and Gd its contact part was 3 to 8 times the whole measured field.", "The remaining notes are on the crystal's structure and ground state.", "The crystal's relaxation began in space group Cmce with 16 atoms in the primitive cell, and didn't keep that symmetry."]}, "run_times": {"this_property": ["r²SCAN single point with electric field gradients, 2 runs (32 atoms, spin-polarised): 5.0 min (96 k-points) and 9.6 min (160 k-points) on 16 vCPUs (AMD EPYC)."]}}